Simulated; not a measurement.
{"formula": "GaSnF4", "space_group": "C2/m", "property": "spin–orbit splittings at the band edges", "method": {"name": "r²SCAN with spin–orbit coupling", "program": "dft", "known_error": "In our tests on 11 semiconductors with no atom heavier than tellurium, r²SCAN's split-off energies were typically 5% under the measured ones (in Carrier and Wei, arXiv:cond-mat/0403409), while its gaps are usually too narrow, and its spin splittings have had only one test against measurement (Sakano et al., arXiv:1205.3005)."}, "notes": ["The bands, and so the gap, were made self-consistent with spin–orbit coupling, with no atom moved.", "The crystal has an inversion, which with time reversal keeps every level twofold, so no band's spins are split.", "Coordinates of k are in the reciprocal axes of the conventional cell.", "The remaining notes are on the crystal's structure and ground state.", "The gap of a halide in r²SCAN is typically 25 to 35% too narrow, by our tests."], "structure": {"cell": {"a": 14.558, "b": 4.039, "c": 7.294, "beta": 116.92}, "sites": [["Ga", "4i", 0.0115, 0, 0.1753], ["Sn", "4i", 0.2409, 0, 0.764], ["F", "4i", 0.0876, 0, 0.7271], ["F", "4i", 0.1388, 0, 0.4056], ["F", "4i", 0.2751, 0, 0.1202], ["F", "4i", 0.4887, 0, 0.7911]], "relaxed_in": "r²SCAN", "starting_structure": "a calculated one from the Alexandria database"}, "values": {"r²SCAN_gap_without_the_coupling_eV": 3.74, "r²SCAN_gap_with_the_coupling_eV": 3.73, "valence_top_at": "near k = (1, 0.44, −0.5)", "conduction_bottom_at": "zone-boundary point k = (1, 0, −0.5)", "valence_spin_splitting_meV": 0, "valence_spin_splitting_coefficient_α_eV_Å": 0, "conduction_spin_splitting_meV": 0, "conduction_spin_splitting_coefficient_α_eV_Å": 0}, "ground_state": {"method": "r²SCAN", "program": "dft", "energy_above_hull_meV_per_atom": 126, "magnetic_order": "none"}, "notes_on_the_results": {"notes": ["Without the coupling, neither edge is a threefold level that lies clear of the other bands, so no split-off energy is given."]}, "run_times": {"this_property": ["r²SCAN+SOC single point with band energies (12 atoms, 48 k-points, with a search for the band edges over many further k-points): 11 s on 16 vCPUs (AMD EPYC)."]}}